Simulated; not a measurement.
{"formula": "Ca2Nb2O7", "space_group": "P2_1", "property": "surface energy and band edges", "of": {"face": "(1 0 -1)", "termination": "O, with O at 0.58 Å and Ca at 0.67 Å beneath it as cut"}, "method": {"name": "r²SCAN on a slab, with HSE06 for the band edges that are marked so", "program": "dft", "known_error": "In our tests on ten faces, ionisation energies were on average 0.4 eV off in HSE06 and 0.8 in r²SCAN, and up to 1.1 and 1.7 too low (MgO), and seven faces' affinities 0.3 and 0.4 eV off on average, and up to 0.9 and 1.2; the surface energy is untested."}, "notes": ["Those differ slightly, which adds to the error of any difference between the runs, and can by itself fail a check.", "The band edges are the crystal's own, and leave out the face's states in the gap.", "The cut isn't flat, but goes round some atoms.", "The cut breaks 12.6 Ca–O (2.31 to 2.97 Å) and 7.6 Nb–O (1.98 to 2.28 Å) bonds per nm², for the two new faces together.", "The slab is bare and stoichiometric. A learned potential (PET-OMat) chose its cut and starting positions, from which r²SCAN relaxed it, with its middle held. A reconstruction may have been missed.", "The remaining notes are on the crystal's structure and ground state.", "In a wide-gap oxide of Ti, V, Nb, Ta, Mo or W, the gap in r²SCAN is typically 0 to 15% below the measured edge of absorption, by our tests."], "caution": "Some of these results are doubtful; see the notes after them.", "values": {"surface_energy_J_per_m2": 1.12, "ionisation_energy_eV": 6.98, "electron_affinity_eV": 3.38, "ionisation_energy_hse06_eV": 7.72, "electron_affinity_hse06_eV": 3.11, "gap_at_face_eV": 3.35, "filled_surface_states_above_valence_top_eV": 0.25, "tensile_surface_stress_averaged_over_directions_N_per_m": 0.0, "outer_atoms_move_out_from_slab_middle_A": {"O": -0.07}}, "structure": {"cell": {"a": 7.677, "b": 5.484, "c": 13.432, "beta": 98.31}, "sites": [["Ca", "2a", 0.1398, 0, 0.0661], ["Ca", "2a", 0.23, 0.4196, 0.4144], ["Ca", "2a", 0.2829, 0.9034, 0.6233], ["Ca", "2a", 0.3581, 0.4278, 0.8982], ["Nb", "2a", 0.0323, 0.4177, 0.616], ["Nb", "2a", 0.0784, 0.9368, 0.823], ["Nb", "2a", 0.4119, 0.4411, 0.1742], ["Nb", "2a", 0.4739, 0.9171, 0.382], ["O", "2a", 0.0163, 0.0981, 0.6807], ["O", "2a", 0.05, 0.6866, 0.52], ["O", "2a", 0.0731, 0.206, 0.9047], ["O", "2a", 0.1171, 0.611, 0.7244], ["O", "2a", 0.1358, 0.716, 0.9269], ["O", "2a", 0.1729, 0.3327, 0.1941], ["O", "2a", 0.2225, 0.9837, 0.3899], ["O", "2a", 0.2716, 0.3151, 0.5873], ["O", "2a", 0.3269, 0.0067, 0.8022], ["O", "2a", 0.3664, 0.7328, 0.1149], ["O", "2a", 0.4128, 0.2374, 0.0617], ["O", "2a", 0.4277, 0.5947, 0.3215], ["O", "2a", 0.4608, 0.6849, 0.5213], ["O", "2a", 0.4964, 0.608, 0.7274]], "relaxed_in": "r²SCAN", "starting_structure": "a calculated one from the Materials Project", "slab": {"atoms": 132, "thickness_A": 21.1, "surface_cell": {"a": 5.48, "b": 14.48, "gamma": 90.0}}}, "ground_state": {"method": "r²SCAN", "program": "dft", "energy_above_hull_meV_per_atom": 0, "magnetic_order": "none"}, "notes_on_the_results": {"notes": ["Relaxing moves O atoms by up to 1.2 Å, so the values are of a face that has rearranged, and may no longer end as it was cut.", "Another cut of this face gives 1.18 J/m²."]}, "run_times": {"this_property": ["The learned potential PET-OMat, first guess at the structure, which DFT may not use (44 atoms): 15 s on 4 vCPUs (AMD EPYC).", "The learned potential PET-OMat, screening and relaxations of candidate slabs, 4 runs: from 3.1 min (at most 128 atoms, 1 face) to 12 min (at most 200 atoms, 7 faces) on 16 vCPUs (AMD EPYC), summing to 27 min.", "r²SCAN relaxation in a fixed cell, 10 runs (cell with vacuum): from 31 s (44 atoms, 9 k-points, 6 steps) to 2.7 min (132 atoms, 6 k-points, 9 steps) on 16 vCPUs, summing to 17 min.", "r²SCAN single point, 17 runs: from 18 s (88 atoms, 3 k-points, cell with vacuum) to 1.7 min (132 atoms, 8 k-points, cell with vacuum) on 16 vCPUs, summing to 15 min.", "r²SCAN single point (44 atoms, 6 k-points, cell with vacuum): 71 s on 4 vCPUs (Intel Xeon).", "r²SCAN single point with band energies, 6 runs: from 17 s (44 atoms, 18 k-points, bands at 1 k-point) to 4.3 min (132 atoms, 8 k-points, bands at 18 k-points, cell with vacuum) on 16 vCPUs (AMD EPYC), summing to 17 min.", "r²SCAN single point with band energies (44 atoms, 12 k-points, bands at 1 k-point): 54 s on 4 vCPUs (Intel Xeon).", "HSE06 single point (44 atoms, 12 k-points): 48 s on 16 vCPUs (AMD EPYC).", "HSE06 single point, 2 runs (cell with vacuum): 6.8 min (44 atoms, 6 k-points) and 37 min (88 atoms, 3 k-points) on 16 vCPUs.", "HSE06 single point, 3 runs (88 atoms, 3 k-points, cell with vacuum): 12 to 16 min each on 32 vCPUs (AMD EPYC), summing to 44 min.", "Together these used 56 vCPU-hours.", "These runs were for 5 cuts of its faces together."]}}